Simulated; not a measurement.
{"formula": "Sr2LaMn2O7", "space_group": "I4mm", "property": "orbital make-up of the electronic states", "method": {"name": "r²SCAN+U (U = 1.7 eV on Mn), with Löwdin's projections of the states", "program": "our DFT code", "known_error": "In our tests on eleven compounds of Cr to Ni, VASP's U, which acts on other orbitals than our DFT code's, gave the d states 1 to 9 points more of the valence edge, in one made the lowest empty state another band's, and moved the d states' centre up by up to 0.4 eV and the anion's p down by up to 0.6 in the five where those were compared, while another choice of orbitals often changes a share by 10 to 60% of itself."}, "notes": ["Our DFT code projects the states on free atoms' orbitals, made orthogonal by Löwdin's method, and our own script averages over energy, so counts and shares are approximate.", "A shell's centre is the mean energy of the middle 80% of its filled states, over all its element's atoms, and its marks are the means around their 10% and 90% points. Its count includes its share of the bonds, so a formally empty shell has one too.", "What a shell has below the lowest energy that is counted, as in the 2s bands of N, O and F, is left out, so its count can be short.", "Energies are from the Fermi level, and states are counted down to −12 eV. A shell may have gaps between its marks, so its centre is a mean and needn't be a level. Weight in a distant band can pull a mark far out, and the centre too.", "The U lowers the filled states of the shell that it acts on and raises the empty ones, so these figures depend on its size.", "Densities of states are of both spins, and are converged to about 5%, except beside narrow peaks and in dips. Those at the Fermi level are averaged over about 0.1 eV, so beside a steep edge they take in its tail.", "The rest of the states lies in shells that aren't named, such as most elements' outer s, or in no orbital, as between the atoms. Most metals' empty p shells aren't projected on, so their neighbours' counts and shares take in part of that weight.", "The empty d shell of Sr is projected on for the shares, and not for the counts.", "The d shells of Sr and La are wide enough to take in part of the neighbours' states, so their weight in the filled states and at the Fermi level can be too high.", "The f shell of La is empty in the free atom, so its count is mixed in from other states, and its weight in the filled states and at the Fermi level depends much on the projection.", "The remaining notes are on the crystal's structure and ground state.", "r²SCAN+U can choose the wrong magnetic order, or give one to a crystal that really has none."], "caution": "The crystal's structure or ground state is in some doubt; see the notes after the results.", "values": {"filled_shells": {"La 5d": {"electrons_per_atom": 1.2, "centre_eV": -3.86, "lower_mark_eV": -5.8, "upper_mark_eV": -2.4}, "La 4f": {"electrons_per_atom": 0.2, "centre_eV": -3.06, "lower_mark_eV": -5.2, "upper_mark_eV": -1.9}, "Mn 3d": {"electrons_per_atom": 4.9, "centre_eV": -4.54, "lower_mark_eV": -6.3, "upper_mark_eV": -1.5}, "O 2p": {"electrons_per_atom": 5.1, "centre_eV": -3.43, "lower_mark_eV": -5.8, "upper_mark_eV": -1.7}}, "states_at_the_fermi_level_per_eV_per_atom": 0.078, "mean_states_per_eV_per_atom_in_ranges_from_the_fermi_level": {"−1.5 to 0 eV": 0.11, "−0.3 to 0 eV": 0.08, "0 to 0.3 eV": 0.082, "0 to 1.5 eV": 0.082}, "shares_at_the_fermi_level_percent": {"Mn 3d": 53, "O 2p": 38, "La 5d": 1, "Sr 4d": 1, "the rest": 7}, "states_at_the_fermi_level_per_eV_per_atom_of_its_element": {"Sr 4d": 0.002, "La 5d": 0.01, "La 4f": 0.003, "Mn 3d": 0.25, "O 2p": 0.05}}, "structure": {"cell": {"a": 3.877, "c": 20.011}, "sites": [["Sr", "2a", 0, 0, 0], ["Sr", "2a", 0, 0, 0.1762], ["La", "2a", 0, 0, 0.3636], ["Mn", "2a", 0, 0, 0.5828], ["Mn", "2a", 0, 0, 0.7755], ["O", "2a", 0, 0, 0.4811], ["O", "2a", 0, 0, 0.6811], ["O", "2a", 0, 0, 0.8759], ["O", "4b", 0, 0.5, 0.0835], ["O", "4b", 0, 0.5, 0.2813]], "relaxed_in": "r²SCAN+U (U = 1.7 eV on Mn)", "starting_structure": "a calculated one from the Materials Project"}, "ground_state": {"method": "r²SCAN+U", "program": "our DFT code", "energy_above_hull_meV_per_atom": 21, "magnetic_order": "ferromagnetic", "kind_of_order_is_decided_in_this_method": false}, "notes_on_the_results": {"notes": ["Within 1.5 eV of the Fermi level the density of states, per eV and atom and averaged over about 0.1 eV, is highest (0.80) at the lower end of that range. Within 1.5 eV of the Fermi level it is lowest (0.026) at −1.10 eV.", "The remaining notes are on the crystal's structure and ground state.", "The crystal's relaxation began in space group Cm with 24 atoms in the primitive cell, and ended within 0.03 Å of the higher symmetry of space group I4mm.", "The crystal lies 21 meV per atom above another structure of this formula, one from the Materials Project in space group I4/mmm.", "The magnetic order is undecided, since the lowest states are too close to rank with confidence.", "The electrons with a U may settle in several states, and this is the lowest that a search found in this cell.", "The crystal comes out as a metal with its U, which suits insulators: a U favours moments, and an order of charges or orbitals that would open a gap can be missed."]}, "run_times": {"this_property": ["Our DFT code, r²SCAN+U single point with density of states, 2 runs (24 atoms, 405 k-points, 2,601-point k-mesh for the density of states, spin-polarised): 20 to 23 min each on 16 vCPUs (Intel Xeon).", "Of these, the runs added for the analysis of the shells (methods run: r²SCAN+U) used 6.1 vCPU-hours.", "Of these, the runs added for the analysis of the Fermi level (methods run: r²SCAN+U) used 5.2 vCPU-hours.", "A calculation may also rest on runs that weren't added for it."]}}